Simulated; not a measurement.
{"material": "amorphous SiO₂/largely crystalline HfO₂ with an oxide layer of 50% Dy and 50% La", "family": "dipole layers between amorphous silica and largely crystalline hafnia", "design": {"dopant": "La", "codopant": "Dy", "share": 50}, "added_cations_1e14_per_cm2": {"Dy": 3.63, "La": 3.63}, "method": "Learned potentials made this structure. NEP89 quenched the two films, and PET-MAD relaxed them, and then, with every mass set to 25 u, melted the middle of the stack at 5000 K, held it at 3200 K for 4.5 ps, cooled it to 1400 K in 9 ps and then to 100 K, and relaxed it. r²SCAN in our DFT code at 500 eV (PAW, Γ point, dipole correction) then relaxed it for up to 12 steps, towards 0.12 eV/Å. Atoms tagged 0 stayed where the potentials put them, and those tagged 2 moved as one body. The undoped stacks' and crystalline oxides' values were calculated beforehand in our DFT code, with the same PAW files. A threshold shift is the vacuum step of a blank, which is the same stack with a layer of HfO₂, less this stack's. The learned potential is poor for open 4f shells, so it melted Y in place of Dy, and only the DFT relaxation tells the two apart. There Dy is trivalent, with its 4f electrons held in the core, so their levels are left out of the gap.", "check_against_measurements": "This method missed its check: for six elements, differences between mean shifts were 0.32 V off, where 0.25 was allowed and predicting no change gives 0.44. That supports a large change's direction, and not its size. The other quantities are unchecked. Measured with Dy alone, in other stacks: about −0.25 V from a 1 nm cap, of which an unknown share reached the interface (Van Elshocht et al., Journal of Vacuum Science and Technology B 27, 209, 2009).", "limits": "There is no silicon channel, gate metal or fixed charge, and the layer was put at the interface by hand. The potentials have no explicit long-range electrostatics. PET-MAD's energies favour large dipoles more than r²SCAN's do, so it probably exaggerates differences between layers. The slab's free faces can set its gap. The melt's height is fixed by an assumed volume for each oxide, which the added thickness mostly repeats.", "note": "This is one small glass. Its step scatters from glass to glass by 0.6 to 1.2 V, depending on the layer, so only the mean of many is a prediction. A state's shares are as our DFT code divides it among the atoms, and another division would give other shares.", "caution": "Some of these results are doubtful; see the notes after them.", "zero_of_the_shifts": "The blank only adds HfO₂ to HfO₂, which should shift nothing, yet its vacuum step lies 0.26 ± 0.05 V from that of the stack with no layer, for an unknown cause. So the zero of these shifts is unsure by about that much, and those from the blank were mostly more negative than the measured ones.", "threshold_shift_of_all_cells_V": {"mean": -0.479, "standard_error": 0.073, "cells": 128, "mean_from_the_stack_with_no_layer": -0.215}, "r2SCAN": {"vacuum_step_hafnia_less_silica_eV": -0.151, "slab_gap_eV": 4.212, "highest_filled_state_shares": {"O": 0.95, "Si": 0.0, "Hf": 0.05, "La": 0.0, "Dy": 0.0}, "lowest_empty_state_shares": {"O": 0.49, "Si": 0.03, "Hf": 0.37, "La": 0.06, "Dy": 0.04}, "threshold_shift_V": -1.277, "largest_force_left_eV_per_angstrom": 0.242, "dopants": {"Dy": {"effective_coordination_number": 5.42, "oxygen_bond_angstrom": 2.28, "share_of_its_oxygens_on_Si": 0.55, "share_of_its_oxygens_on_Hf": 0.5}, "La": {"effective_coordination_number": 4.96, "oxygen_bond_angstrom": 2.421, "share_of_its_oxygens_on_Si": 0.37, "share_of_its_oxygens_on_Hf": 0.63}}, "Si_O_Si_bridges": 40, "oxygens_on_one_Si": 16, "O_O_bonds": 0}, "structure_from_the_learned_potentials": {"cell_angstrom": [10.5, 10.5, 30.0], "elements": "O Si Si Si O O O Si O O O Si Si O Si O Si Si Si O Si O O Si O O O Si Si O O O O O Si O O Si O O Si O O O O Si O O Si O O O O Si O Si O O O Si Si O O Si O O O O O O O O O O O O O O O Hf O O O Hf O O O Hf O O Hf O Hf O O O O Hf O O O Hf O O Hf O O Hf Hf Hf O O O Hf O Hf O O O O O Hf Hf Hf Hf O O O Hf Hf O O Hf O O O Hf Hf Hf O Hf O O O O La O O O O O O O La O O Dy Dy O La Dy O Dy La", "tags": "00111100000110111001000110100110001110100111110011010100111110001101111012212111111212121221211121122221122121122121221212122111122212221121222111111111111111111111", "positions_angstrom": [[3.377, 3.662, 6.177], [4.443, 4.417, 7.16], [7.527, 6.934, 9.171], [5.298, 1.027, 14.162], [7.451, 9.847, 11.711], [2.405, 5.775, 14.325], [4.053, 10.207, 8.625], [3.452, 9.07, 7.622], [10.32, 10.194, 5.99], [0.429, 7.787, 7.273], [9.6, 4.135, 7.488], [3.552, 10.006, 12.331], [4.864, 0.336, 9.808], [0.727, 4.237, 5.533], [10.123, 4.71, 18.541], [4.163, 1.744, 10.051], [1.823, 7.462, 11.501], [1.226, 7.245, 8.622], [0.24, 4.218, 8.607], [4.993, 4.346, 14.861], [5.361, 7.169, 7.105], [0.87, 9.965, 8.445], [9.397, 2.346, 5.499], [7.557, 0.543, 10.648], [0.977, 1.066, 10.228], [4.699, 8.564, 6.718], [6.906, 6.075, 14.773], [9.644, 3.925, 5.901], [10.428, 0.563, 9.12], [2.771, 6.268, 11.13], [9.046, 0.316, 9.971], [4.219, 6.012, 7.038], [7.773, 5.666, 8.132], [6.551, 6.678, 6.113], [0.964, 0.861, 11.846], [4.421, 10.172, 13.704], [10.396, 3.764, 10.119], [0.819, 9.331, 6.945], [6.807, 0.579, 14.366], [2.749, 7.837, 8.46], [1.814, 3.294, 6.379], [8.635, 8.064, 9.264], [2.52, 0.73, 12.3], [5.155, 2.076, 12.923], [3.719, 5.25, 17.121], [0.956, 5.856, 13.624], [6.019, 4.172, 6.768], [0.948, 5.666, 8.718], [6.111, 2.984, 11.984], [7.234, 2.05, 11.263], [9.992, 1.498, 7.867], [0.72, 7.232, 12.724], [1.41, 1.772, 5.969], [3.826, 3.294, 10.111], [2.364, 9.515, 6.494], [7.235, 5.285, 6.623], [0.003, 5.776, 14.984], [2.414, 3.548, 10.834], [0.849, 7.823, 10.191], [0.888, 3.612, 11.425], [6.525, 4.525, 14.404], [4.112, 3.984, 8.685], [5.928, 7.349, 8.633], [10.37, 1.303, 6.285], [6.747, 4.21, 12.816], [0.489, 2.326, 12.327], [1.483, 3.366, 7.977], [6.433, 0.416, 9.473], [4.661, 9.95, 11.146], [0.618, 4.768, 12.499], [5.075, 3.874, 11.032], [8.346, 4.826, 5.506], [1.852, 6.95, 20.818], [3.45, 5.326, 22.683], [10.449, 0.076, 22.68], [8.606, 1.05, 20.86], [6.948, 7.854, 22.493], [1.616, 0.252, 16.116], [8.893, 4.481, 17.464], [3.684, 8.102, 20.478], [4.959, 6.522, 20.776], [1.753, 1.363, 20.777], [6.906, 5.215, 19.756], [10.45, 3.852, 24.069], [0.09, 9.367, 19.805], [8.698, 2.559, 24.44], [5.854, 10.312, 17.987], [1.699, 1.189, 22.963], [5.125, 1.315, 20.726], [5.198, 7.811, 24.448], [3.45, 3.851, 24.066], [8.369, 7.271, 16.788], [5.201, 1.188, 22.963], [2.244, 3.493, 15.776], [2.987, 9.153, 19.033], [5.596, 8.478, 15.816], [3.448, 2.6, 22.479], [0.026, 7.494, 20.251], [3.913, 4.098, 19.882], [1.703, 4.999, 24.5], [3.449, 0.073, 22.677], [8.699, 6.444, 22.98], [1.698, 2.558, 24.434], [8.76, 8.391, 13.624], [1.005, 2.053, 16.724], [8.7, 10.255, 24.497], [10.45, 5.328, 22.687], [6.841, 7.363, 20.272], [10.448, 9.108, 24.075], [4.121, 3.198, 16.528], [0.907, 4.139, 17.697], [5.199, 2.558, 24.435], [10.442, 2.604, 22.482], [7.014, 8.672, 17.299], [5.2, 4.998, 24.498], [8.633, 5.633, 15.871], [10.44, 7.855, 22.494], [8.696, 7.812, 24.455], [10.4, 1.5, 18.31], [6.948, 2.602, 22.48], [5.731, 3.713, 17.598], [8.699, 1.192, 22.965], [6.609, 0.169, 19.794], [5.201, 6.44, 22.976], [6.951, 3.851, 24.068], [7.718, 8.941, 19.296], [3.191, 2.01, 18.039], [5.8, 7.193, 18.384], [1.867, 5.544, 16.425], [3.449, 9.107, 24.072], [6.951, 5.327, 22.685], [1.7, 10.254, 24.494], [10.448, 0.77, 20.087], [5.198, 10.254, 24.495], [1.696, 7.812, 24.447], [8.701, 5.0, 24.501], [5.167, 5.2, 18.809], [3.473, 2.242, 20.08], [6.949, 9.106, 24.074], [2.62, 7.448, 16.3], [1.699, 6.441, 22.977], [6.95, 0.074, 22.68], [3.447, 7.852, 22.492], [8.73, 6.792, 20.877], [5.157, 7.406, 13.164], [5.066, 6.481, 11.189], [0.035, 6.303, 18.604], [7.288, 1.887, 18.92], [9.92, 1.74, 15.607], [7.684, 3.771, 15.224], [2.702, 8.673, 12.117], [8.26, 9.974, 16.358], [0.06, 10.162, 12.393], [7.763, 1.831, 16.686], [9.788, 3.96, 19.901], [5.463, 9.06, 20.599], [9.232, 8.496, 11.469], [7.809, 3.36, 20.394], [7.292, 6.484, 10.71], [10.08, 9.937, 14.955], [6.718, 8.882, 13.833], [4.691, 1.517, 15.563], [4.468, 6.677, 15.127], [3.533, 9.711, 16.992]]}, "structure_after_r2SCAN": {"cell_angstrom": [10.5, 10.5, 30.0], "elements": "O Si Si Si O O O Si O O O Si Si O Si O Si Si Si O Si O O Si O O O Si Si O O O O O Si O O Si O O Si O O O O Si O O Si O O O O Si O Si O O O Si Si O O Si O O O O O O O O O O O O O O O Hf O O O Hf O O O Hf O O Hf O Hf O O O O Hf O O O Hf O O Hf O O Hf Hf Hf O O O Hf O Hf O O O O O Hf Hf Hf Hf O O O Hf Hf O O Hf O O O Hf Hf Hf O Hf O O O O La O O O O O O O La O O Dy Dy O La Dy O Dy La", "tags": "00111100000110111001000110100110001110100111110011010100111110001101111012212111111212121221211121122221122121122121221212122111122212221121222111111111111111111111", "positions_angstrom": [[3.377, 3.662, 6.177], [4.443, 4.417, 7.16], [7.571, 7.014, 9.077], [5.452, 0.954, 14.033], [7.481, 9.782, 11.644], [2.557, 5.697, 14.338], [4.053, 10.207, 8.625], [3.452, 9.07, 7.622], [10.32, 10.194, 5.99], [0.429, 7.787, 7.273], [9.6, 4.135, 7.488], [3.627, 10.003, 12.297], [4.906, 0.336, 9.775], [0.727, 4.237, 5.533], [10.56, 4.375, 18.376], [4.207, 1.745, 10.012], [1.926, 7.443, 11.492], [1.226, 7.245, 8.622], [0.24, 4.218, 8.607], [5.168, 4.296, 14.758], [5.361, 7.169, 7.105], [0.87, 9.965, 8.445], [9.397, 2.346, 5.499], [7.576, 0.496, 10.609], [0.998, 1.104, 10.186], [4.699, 8.564, 6.718], [7.147, 5.991, 14.71], [9.644, 3.925, 5.901], [10.428, 0.563, 9.12], [2.908, 6.298, 11.046], [9.071, 0.276, 9.96], [4.219, 6.012, 7.038], [7.773, 5.666, 8.132], [6.551, 6.678, 6.113], [1.024, 0.848, 11.797], [4.501, 10.14, 13.664], [10.42, 3.774, 10.129], [0.819, 9.331, 6.945], [6.964, 0.497, 14.154], [2.749, 7.837, 8.46], [1.814, 3.294, 6.379], [8.667, 8.146, 9.005], [2.583, 0.72, 12.247], [5.237, 2.045, 12.846], [3.926, 5.111, 17.071], [1.113, 5.807, 13.653], [6.019, 4.172, 6.768], [0.948, 5.666, 8.718], [6.194, 2.958, 11.92], [7.296, 2.018, 11.186], [9.992, 1.498, 7.867], [0.922, 7.194, 12.778], [1.41, 1.772, 5.969], [3.864, 3.287, 10.11], [2.364, 9.515, 6.494], [7.235, 5.285, 6.623], [0.155, 5.74, 15.003], [2.458, 3.539, 10.833], [0.877, 7.783, 10.211], [0.932, 3.597, 11.423], [6.702, 4.474, 14.319], [4.112, 3.984, 8.685], [5.928, 7.349, 8.633], [10.37, 1.303, 6.285], [6.886, 4.178, 12.715], [0.541, 2.301, 12.312], [1.483, 3.366, 7.977], [6.469, 0.386, 9.414], [4.731, 9.963, 11.116], [0.714, 4.753, 12.507], [5.146, 3.852, 10.993], [8.346, 4.826, 5.506], [2.399, 6.689, 20.491], [3.983, 5.041, 22.412], [10.982, -0.21, 22.409], [9.09, 0.724, 20.582], [7.482, 7.568, 22.222], [1.886, 0.117, 15.85], [9.38, 4.068, 17.266], [4.279, 7.9, 20.152], [5.522, 6.224, 20.625], [2.239, 1.076, 20.547], [7.342, 5.077, 19.366], [10.983, 3.567, 23.798], [0.543, 9.016, 19.487], [9.231, 2.273, 24.169], [6.309, 10.193, 17.825], [2.232, 0.904, 22.691], [5.656, 1.085, 20.505], [5.731, 7.526, 24.177], [3.983, 3.565, 23.794], [8.335, 6.79, 17.032], [5.734, 0.902, 22.692], [2.438, 3.323, 15.618], [3.458, 9.221, 19.02], [5.69, 8.35, 15.755], [3.981, 2.314, 22.208], [0.561, 7.177, 19.979], [4.357, 3.816, 19.722], [2.236, 4.713, 24.228], [3.982, -0.213, 22.406], [9.232, 6.159, 22.709], [2.232, 2.273, 24.162], [8.919, 8.208, 13.39], [1.169, 1.859, 16.462], [9.233, 9.97, 24.225], [10.983, 5.043, 22.416], [7.358, 7.111, 20.076], [10.981, 8.822, 23.804], [4.29, 3.09, 16.429], [1.388, 3.737, 17.722], [5.732, 2.272, 24.164], [10.975, 2.318, 22.21], [7.174, 8.439, 17.156], [5.733, 4.712, 24.227], [8.82, 5.378, 15.878], [10.973, 7.57, 22.223], [9.23, 7.527, 24.184], [10.858, 1.187, 18.154], [7.481, 2.316, 22.209], [6.013, 3.578, 17.385], [9.232, 0.906, 22.694], [7.161, -0.042, 19.653], [5.734, 6.154, 22.705], [7.484, 3.565, 23.797], [8.118, 8.699, 19.044], [3.634, 1.728, 17.865], [5.748, 7.147, 18.372], [2.038, 5.469, 16.498], [3.982, 8.821, 23.801], [7.484, 5.041, 22.414], [2.234, 9.968, 24.222], [10.955, 0.413, 19.886], [5.731, 9.968, 24.223], [2.23, 7.526, 24.176], [9.234, 4.714, 24.229], [5.474, 5.036, 18.66], [3.957, 1.942, 19.89], [7.482, 8.82, 23.803], [2.79, 7.331, 16.348], [2.232, 6.156, 22.706], [7.483, -0.212, 22.409], [3.98, 7.566, 22.22], [9.25, 6.521, 20.599], [5.292, 7.341, 13.151], [5.222, 6.434, 11.22], [0.568, 5.988, 18.195], [7.738, 1.706, 18.705], [10.032, 1.403, 15.46], [7.833, 3.641, 15.114], [2.783, 8.672, 12.09], [8.333, 9.473, 15.894], [0.139, 10.112, 12.284], [7.809, 1.568, 16.455], [10.13, 3.885, 19.812], [5.995, 8.853, 20.471], [9.227, 8.441, 11.275], [8.153, 3.212, 20.153], [7.484, 6.692, 10.671], [10.34, 9.652, 14.733], [6.94, 8.78, 13.852], [5.008, 1.443, 15.49], [4.585, 6.555, 15.103], [3.806, 9.709, 16.911]]}, "notes_on_the_results": {"known_limit": "Where our DFT code holds a lanthanide's 4f shell in the core, it uses pslibrary's PAW files with an added f projector. That projector was set by agreement with VASP, so a repeat in VASP isn't wholly independent. "}, "run_times": ["melt and quench of 2 cells with the learned potential PET-MAD, 64 runs (164 atoms): 2,774 to 5,912 s each on 4 vCPUs (AMD EPYC, Intel Xeon).", "r²SCAN relaxation in our DFT code, 128 runs (164 atoms): 111 to 2,070 s each on 16 vCPUs (AMD EPYC, Intel Xeon).", "HSE06 single point in our DFT code, 4 runs (164 atoms): 469 to 1,177 s each on 16 vCPUs (AMD EPYC, Intel Xeon)."]}